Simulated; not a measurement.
{"formula": "CsThSe2Cl", "space_group": "P2_1/m", "property": "band gap", "method": {"name": "HSE06, without phonons or spin–orbit coupling, but for the values that name the coupling", "program": "dft", "known_error": "In our tests on 150 semiconductors to which it gave 1 to 4 eV, HSE06 missed the measured gap by 0.3 eV on average, and was up to about 1 eV too narrow in ionic ones."}, "notes": ["The change that spin–orbit coupling makes to the gap is from HSE06 made self-consistent with it.", "Coordinates of k are in the reciprocal axes of the conventional cell."], "caution": "The crystal's structure or ground state is in some doubt; see the notes after the results.", "structure": {"cell": {"a": 9.536, "b": 4.324, "c": 9.267, "beta": 103.17}, "sites": [["Cs", "2e", 0.2178, 0.25, 0.3153], ["Th", "2e", 0.3521, 0.25, 0.8193], ["Se", "2e", 0.613, 0.25, 0.3692], ["Se", "2e", 0.6631, 0.25, 0.9641], ["Cl", "2e", 0.0642, 0.25, 0.7189]], "relaxed_in": "r²SCAN+rVV10", "starting_structure": "a calculated one from the Alexandria database"}, "values": {"band_gap_eV": 3.13, "gap_type": "indirect", "valence_top_at": "zone-boundary point k = (0.5, 0, −0.5)", "conduction_bottom_at": "zone-boundary point k = (0.5, 0, 0)", "least_direct_gap_eV": 3.25, "least_direct_gap_at": "zone-boundary point k = (0.5, 0, 0)", "band_gap_with_spin_orbit_eV": 3.09, "least_direct_gap_with_spin_orbit_eV": 3.14}, "ground_state": {"method": "r²SCAN+rVV10", "program": "dft", "energy_above_hull_meV_per_atom": 63, "band_gap_eV": 2.71, "band_gap_with_spin_orbit_eV": 2.68, "magnetic_order": "none"}, "notes_on_the_results": {"notes": ["The remaining notes are on the crystal's structure and ground state.", "The crystal's relaxation moved far from the starting structure."]}, "run_times": {"this_property": ["HSE06 single point with band energies, 2 runs (10 atoms): 21 s (12 k-points, bands at 2 k-points) and 37 s (30 k-points, bands at 9 k-points) on 16 vCPUs (Intel Xeon).", "HSE06+SOC single point with band energies (10 atoms, 12 k-points, bands at 2 k-points): 2.7 min on 16 vCPUs (Intel Xeon).", "Together these used 59 vCPU-minutes."]}}